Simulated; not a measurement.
{"formula": "Ba3Al4O9", "space_group": "P-1", "property": "point defect", "of": {"defect": "O vacancy", "site": ["O", "2i", 0.0386, 0.7902, 0.371]}, "method": {"name": "HSE06 supercell at one k-point, with the atoms held where r²SCAN left them after a search in PBEsol, and corrected for its size", "program": "VASP 6.6.1, with our DFT code for the band gap and the permittivities, and pydefect 0.10.1 for the correction", "known_error": "Seven anion vacancies' levels were 0.5 eV from measured ones on average."}, "notes": ["The remaining notes are on the crystal's structure and ground state.", "The gap in r²SCAN is typically 20 to 30% too narrow, by our tests."], "caution": "Some of these results are doubtful; see the notes after them.", "values": {"host_band_gap_eV": 5.42, "stable_charges": [2, 1, 0], "further_charges_may_be_stable": true, "transition_levels": [{"charges": "+2/+1", "above_valence_band_eV": 3.35, "below_conduction_band_eV": 2.06}, {"charges": "+1/0", "above_valence_band_eV": 3.54, "below_conduction_band_eV": 1.88}]}, "structure": {"cell": {"a": 6.934, "b": 8.154, "c": 9.764, "alpha": 85.05, "beta": 73.61, "gamma": 73.7}, "sites": [["Ba", "2i", 0.0485, 0.0545, 0.1945], ["Ba", "2i", 0.1764, 0.5607, 0.1523], ["Ba", "2i", 0.3032, 0.2176, 0.4627], ["Al", "2i", 0.2607, 0.7221, 0.433], ["Al", "2i", 0.3338, 0.5581, 0.7323], ["Al", "2i", 0.414, 0.1848, 0.8057], ["Al", "2i", 0.4339, 0.8225, 0.9112], ["O", "2i", 0.0386, 0.7902, 0.371], ["O", "2i", 0.2044, 0.6995, 0.6196], ["O", "2i", 0.2317, 0.382, 0.7913], ["O", "2i", 0.2809, 0.0292, 0.8796], ["O", "2i", 0.2953, 0.6813, 0.8825], ["O", "2i", 0.3101, 0.2308, 0.1939], ["O", "2i", 0.3985, 0.5183, 0.3546], ["O", "2i", 0.4162, 0.7982, 0.0947], ["O", "2i", 0.4236, 0.8656, 0.3731]], "relaxed_in": "r²SCAN", "starting_structure": "a guess, made by putting other elements into another crystal's structure, and relaxing or resizing it with learned potentials"}, "ground_state": {"method": "r²SCAN", "program": "our DFT code", "energy_above_hull_meV_per_atom": 0, "magnetic_order": "none"}, "notes_on_the_results": {"notes": ["Charges from +2 to 0 were calculated, in a supercell of 96 atoms whose images lie 12.1 Å apart. There, at one mean-value k-point, away from Γ, VASP relaxed eight defect structures with PBEsol, and then, with r²SCAN, the best at each charge that the defect held. A relaxation stops, often at its first step in the second functional, once it is predicted to gain under 4 meV more in the first or 8 meV in the second, and that gain is counted. One that runs out of steps may have up to 50 meV left. The size correction (after Kumagai and Oba) uses a static permittivity of 8.7 to 10.1 by axis. Of three sites it is on the one that is lowest at a charge of +2, by 1.11 and 1.93 eV in PBEsol. Its other charges were started only there, and on another site its levels may differ. Of the nine sites that O has, only three were calculated.", "VASP then ran HSE06 on three of the defect's structures and on the perfect cell, with the atoms held. Those are the states that were stable in r²SCAN or might become so, and the hybrid hasn't tested any other charge. The valence-band top is the perfect cell's highest level, moved by r²SCAN's step from its k-point to the true top, and the gap of 5.4 eV is HSE06's by our DFT code.", "As the Fermi level rises through the gap, the defect's charge goes from +2 to +1, then 0. (+2/+1) lies 3.35 eV above the valence-band top and 2.06 eV below the conduction-band bottom. (+1/0) lies 3.54 eV above the valence-band top and 1.88 eV below the conduction-band bottom. No negative state was found to be stable in the gap.", "Counting from the valence-band top, the study from r²SCAN's energies, in the same gap, has (+2/+1) at 3.30 eV; (+1/0) at 3.62 eV.", "At a charge of +2, its nearest Al (at first 1.74 Å away) moves about 0.9 Å outwards. At a charge of +1, with one unpaired electron and 45% of the atoms' spin on one Al and one Ba, its nearest Al (at first 1.74 Å away) moves about 0.05 Å outwards. At a charge of 0, its nearest Al (at first 1.74 Å away) moves about 0.1 Å inwards.", "No run was made at a negative charge, since the search stops where PBEsol shows no level of the defect's own for more electrons, so such a state isn't ruled out.", "The charge +1 is stable by only 0.09 eV, which is within this method's error, so it may not be stable at all. HSE06 often makes so wide a gap too narrow, by a few tenths of an eV or, in the widest, by over 2 eV, so levels may lie further from one edge or both than is given, and one just inside the true gap may be missed."]}, "run_times": {"this_property": ["Our DFT code, r²SCAN single point (32 atoms, 24 k-points): 9 s on 16 vCPUs (AMD EPYC).", "Our DFT code, HSE06 single point with band energies (32 atoms, 12 k-points, bands at 1 k-point): 2.8 min on 16 vCPUs (AMD EPYC).", "Our DFT code, r²SCAN single point with band energies (32 atoms, 48 k-points, bands at 4 k-points): 15 s on 16 vCPUs (AMD EPYC).", "Our DFT code, r²SCAN DFPT Γ-point phonons, permittivity and Born charges with their ground state (32 atoms, 24 k-points, further k-points of its own for the field's response): 89 s on 16 vCPUs (AMD EPYC).", "pydefect, finite-size charge corrections, 10 runs: 2 to 3 s each on 4 vCPUs, summing to 24 s.", "Its runs, timed or not, include those on the perfect crystal, and the semilocal search for the defect's structures."]}}